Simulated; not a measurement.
{"material": "amorphous Hf₄₈Ti₂₂La₂₀Ba₁₀ oxide", "nominal_atomic_percent": {"Ba": 3.57, "Hf": 17.14, "La": 7.14, "O": 64.29, "Ti": 7.86}, "how_its_cells_were_made": "The learned potential PET-MAD-S 1.6 cooled 6 melts of about 99 atoms (starting temperature 4000 to 4400 K) at 88 to 98 K/ps, with its pressure corrected to DFT's, to 45% of their starting temperature, and then to 300 K in a few ps. VASP, in r²SCAN+rVV10 without spin, then relaxed each glass's atoms and volume at 0 K. Springs kept the hot anions from pairing. So fast a quench leaves more disorder than a real glass has, and the composition may really crystallise or unmix.", "cell": "Number 6 of 6. One cell's values scatter about the glass's.", "atoms_in_the_cell": {"Ba": 4, "Hf": 17, "La": 6, "O": 63, "Ti": 8}, "structure": {"method": "A learned potential's quench, last relaxed in r²SCAN+rVV10 by our DFT code.", "cubic_cell_side_angstrom": 11.156, "positions_angstrom": {"Ba": [[1.19, 2.96, 2.4], [8.36, 8.94, 1.7], [10.92, 0.66, 8.14], [8.24, 2.3, 10.26]], "Hf": [[8.47, 5.39, 4.16], [10.42, 5.96, 1.49], [5.36, 0.11, 8.2], [7.05, 5.09, 1.33], [2.54, 6.12, 0.29], [0.39, 5.8, 4.69], [8.98, 4.77, 7.4], [1.43, 8.63, 6.09], [3.36, 8.02, 8.48], [9.33, 8.86, 5.55], [6.26, 2.06, 2.56], [1.57, 8.59, 2.5], [8.24, 9.55, 8.49], [0.46, 8.39, 10.0], [3.94, 5.02, 3.2], [4.82, 8.0, 2.28], [8.64, 6.38, 9.97]], "La": [[3.95, 10.52, 0.11], [5.71, 3.34, 5.81], [4.26, 10.6, 4.62], [4.13, 2.83, 11.04], [0.92, 4.6, 8.83], [6.1, 7.47, 6.02]], "O": [[11.14, 10.11, 5.81], [4.84, 3.28, 3.46], [3.35, 6.0, 7.67], [0.16, 7.18, 2.99], [3.14, 4.73, 9.94], [7.28, 6.88, 0.37], [8.56, 1.69, 5.05], [5.52, 5.52, 10.68], [2.11, 4.73, 4.05], [2.22, 1.22, 0.64], [5.21, 3.76, 8.27], [1.11, 4.94, 6.52], [9.86, 3.24, 8.2], [7.33, 5.05, 5.93], [3.22, 4.44, 1.4], [7.15, 11.02, 9.22], [0.39, 10.09, 1.86], [7.45, 8.08, 9.57], [7.41, 4.01, 3.13], [10.05, 7.43, 11.14], [1.43, 10.15, 10.4], [1.92, 9.62, 4.35], [9.86, 5.08, 5.58], [3.94, 0.79, 6.81], [3.55, 8.67, 6.58], [1.1, 1.36, 6.1], [8.77, 10.63, 6.79], [8.1, 1.17, 2.15], [10.55, 1.09, 10.93], [1.93, 2.4, 8.49], [8.19, 7.43, 4.58], [5.57, 6.07, 2.39], [3.89, 7.6, 10.7], [6.13, 1.0, 4.43], [6.14, 10.16, 6.44], [5.34, 7.07, 8.54], [5.03, 0.98, 1.53], [8.2, 8.13, 7.04], [8.55, 6.3, 2.32], [4.63, 1.07, 9.73], [7.63, 5.1, 8.82], [3.38, 3.52, 6.15], [10.01, 9.49, 9.27], [10.92, 1.08, 3.48], [10.08, 6.06, 8.53], [8.94, 4.86, 0.22], [5.48, 8.63, 3.97], [0.74, 5.08, 0.44], [1.37, 7.85, 0.64], [8.72, 10.21, 4.06], [3.07, 6.89, 2.32], [2.5, 0.94, 3.95], [5.8, 8.87, 0.76], [1.68, 6.83, 9.55], [1.42, 8.81, 8.11], [6.39, 3.23, 0.79], [10.45, 4.75, 3.17], [2.12, 6.94, 5.18], [4.6, 5.63, 5.11], [10.87, 7.55, 5.71], [3.44, 9.49, 2.21], [6.7, 1.53, 7.15], [4.49, 9.63, 9.04]], "Ti": [[2.6, 2.05, 6.89], [9.11, 0.8, 3.61], [4.71, 5.24, 8.97], [0.73, 0.18, 0.47], [5.83, 7.47, 10.45], [7.35, 0.42, 5.91], [1.0, 0.26, 4.59], [2.88, 5.38, 6.02]]}}, "density": {"method": "The volume that VASP's r²SCAN+rVV10 gave after the learned potential's quench.", "known_error": "It was 4% from the measured density (root mean square) in 45 oxide glasses and dense films.", "g_per_cm3": 6.95}, "thermal_conductivity": {"method": "Calculated by the harmonic theory of Allen and Feldman, in r²SCAN+rVV10 without spin, by our plane-wave PAW DFT code. That relaxed the cell's atoms again at its volume, to 0.003 eV/Å, and found its force constants by perturbation theory, at 500 eV and Γ. They were interpolated to 4×4×4 wavevectors, with the long-ranged forces of the Born charges. A mode's diffusivity sums its couplings to the others by the heat flux, and we gave that sum's delta function a Gaussian's standard deviation of 1 meV, which is four spacings of the lower half of the modes. The modes have Bose–Einstein statistics, and the structure is frozen at every temperature. Anharmonicity, the long free paths of sound waves, any electrons' heat and a film's interfaces are left out.", "known_error": "It usually reads low, and it failed its check on films. For about 55 bulk oxide glasses at room temperature, it gave a median 0.8 of the measured value, and 0.65 to 1.1 for eight in ten. About a quarter of those were measured as diffusivities, which we multiplied by our own heat capacities. For 19 oxide and nitride films the median was 0.8 too, but that range was 0.5 to 1.6, and it predicted the changes between one laboratory's films no better than assuming none. In–Zn and In–Ga–Zn oxides read 0.45 to 0.75, and no oxide of Hf or Zr could be checked. Other temperatures are nearly unchecked, and the cold values can be much lower still, as Si₃N₄'s was at 100 K.", "at_300_k_w_per_m_k": 0.667, "along_x_y_and_z_at_300_k_w_per_m_k": [0.706, 0.587, 0.707], "by_temperature_w_per_m_k": {"100 K": 0.346, "150 K": 0.464, "200 K": 0.554, "250 K": 0.619, "300 K": 0.667, "400 K": 0.726, "500 K": 0.76, "600 K": 0.78}}, "dielectric_response": {"method": "Perturbation theory in r²SCAN+rVV10 by our DFT code, on a shifted 2×2×2 mesh, with the ions' part from the harmonic modes at Γ. One soft mode can dominate that part in a cell.", "known_error": "These weren't themselves checked against measurements. In 356 oxide cells both constants were a median 2% above those of a method in VASP, whose static constant erred by about 25% against measured oxides. That one was 1.6 to 1.8 times too high for five of nine films with much La or Zr, and only 0.4 to 0.6 of the four highest measured constants, those of Nb₂O₅, SrTa₂O₆, LaLuO₃ and a bismuth borate.", "electronic_dielectric_constant": 4.13, "static_dielectric_constant": 19.5, "mean_born_charges_e": {"Ba": 2.86, "Hf": 4.78, "La": 4.28, "O": -2.42, "Ti": 4.24}}, "run_times": ["r²SCAN+rVV10 relaxation, perturbation theory with a field and Allen–Feldman sums in our DFT code (98 atoms): 794 s on 16 vCPUs (AMD EPYC)."]}